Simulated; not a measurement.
{"formula": "Al2O3", "space_group": "Pnnm", "property": "refractive index and optical absorption", "method": {"name": "r²SCAN by independent particles, moved to HSE06's gap, without excitons, local fields, phonons or spin–orbit coupling", "program": "dft", "known_error": "In our tests on 54 crystals with direct gaps over 1.2 eV, it missed the refractive index measured below the gap by 3% on average, while Abbe numbers were about a quarter too high, and absorption near the edge was often only half the measured."}, "notes": ["The remaining notes are on the crystal's structure and ground state.", "The gap in r²SCAN is typically 20 to 30% too narrow, by our tests."], "structure": {"cell": {"a": 4.629, "b": 9.611, "c": 2.996}, "sites": [["Al", "4g", 0.0849, 0.1692, 0], ["O", "2a", 0, 0, 0], ["O", "4g", 0.2328, 0.7226, 0]], "relaxed_in": "r²SCAN", "starting_structure": "a calculated one from the Alexandria database"}, "values": {"refractive_index_at_long_wavelengths": 1.53, "electronic_permittivity": 2.34, "refractive_index_at_589_nm": 1.54, "refractive_index_at_589_nm_by_polarisation": {"along a": 1.53, "along b": 1.54, "along c": 1.56}, "birefringence_at_long_wavelengths": 0.024, "birefringence_at_589_nm": 0.025, "abbe_number": 64, "onset_of_direct_absorption_at_1_per_μm_eV": 5.39, "onset_above_band_gap_eV": 0.18, "onset_of_direct_absorption_at_10_per_μm_eV": 7.75, "direct_absorption_at_589_nm_per_μm": 0, "efficiency_of_an_ideal_solar_cell_0.5_μm_thick_by_direct_absorption_percent": 0.0}, "measured": ["Measured on Al2O3 (amorphous): electronic permittivity 3.2.", "Measured on Al2O3 (R-3c): electronic permittivity 3.1 (single crystal, 300 K).", "Measured on Al2O3 (phase not stated): electronic permittivity 3.1.", "Measured on Al2O3 (sapphire, R-3c): refractive index 1.762 (mean index).", "Measured on Al2O3 (sapphire, R-3c): refractive index 1.76 (single crystal, at 1000 nm, in the basal plane).", "Measured on Al2O3 (corundum, R-3c): refractive index 1.762 (single crystal, at 589 nm, along c, synthetic).", "Measured on Al2O3 (sapphire, R-3c): refractive index 1.768 (single crystal, at 587.6 nm).", "Measured on Al2O3 (sapphire, R-3c): refractive index 1.76 (single crystal, along c, fast axis).", "Measured on Al2O3 (sapphire, R-3c): refractive index 1.77 (visible).", "Measured on Al2O3 (corundum, R-3c): refractive index 1.7686 (at 589 nm, in the basal plane).", "Measured on Al2O3 (corundum, R-3c): refractive index 1.761 (single crystal, at 589 nm, along c, natural yellow sapphire, Ceylon).", "Measured on Al2O3 (phase not stated): size of the birefringence 0.008.", "Measured on Al2O3 (corundum, R-3c): size of the birefringence 0.008 (single crystal, visible)."], "ground_state": {"method": "r²SCAN", "program": "dft", "energy_above_hull_meV_per_atom": 134, "magnetic_order": "none"}, "notes_on_the_results": {"notes": ["Every transition is moved up by 1.09 eV, which makes the least direct gap 5.22 eV, as in HSE06. That is also its band gap.", "The transition across r²SCAN's least direct gap, at Γ, is forbidden or nearly so: its Kane energy 2|p|²/m is under 0.01 eV. The first transition at that point whose mean Kane energy is 1 eV or more lies 2.08 eV higher.", "Some polarisation reaches 1 per μm at 5.29 eV, and at 6.57 eV all of them do, a spread of 1.27 eV. By axis, it is first reached at 6.11 eV along a, 6.57 eV along b and 5.29 eV along c.", "Up to 12 eV, the mean ε₂, smoothed by 0.1 eV, has a peak of 2.3 at 10.5 eV.", "The onsets share the error of HSE06's gap. In our tests on crystals other than halides to which it gave 4 to 6 eV, HSE06 missed 14 measured band gaps by 0.4 eV on average, nearly always too narrow, and 28 edges of absorption by as much, either way.", "The remaining notes are on the crystal's structure and ground state.", "The crystal lies 134 meV per atom above another structure of this formula, a measured one (COD 2300448) in space group R-3c."]}, "run_times": {"this_property": ["HSE06 single point with band energies (10 atoms, 40 k-points, bands at 2 k-points): 8 s on 16 vCPUs (Intel Xeon).", "r²SCAN single point with independent-particle optics (10 atoms, 150 k-points, 54 bands, k·p interpolation between the k-points): 34 s on 4 vCPUs (Intel Xeon).", "r²SCAN single point with independent-particle optics (10 atoms, 150 k-points, 1 k-point for the optics, 18 empty bands): 13 s on 4 vCPUs (Intel Xeon).", "Together these used 5.3 vCPU-minutes."]}}